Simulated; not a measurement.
{"material": "amorphous Al₀.₆B₀.₄O₁.₅ on Si", "family": "amorphous insulators on silicon, germanium and other cubic channels", "design": {"channel": "Si", "host": "Al", "guest": "B", "share": 0.4, "nitrogen": 0}, "what": "one periodic stack of amorphous Al₀.₆B₀.₄O₁.₅ and Si(001), with two interfaces", "formula": "Al34B22O100Si88", "method": "A stack is periodic, with two abrupt interfaces on Si(001), and has no native oxide, interlayer, hydrogen or fixed charge. The insulator has just enough extra anions to take the electrons of the faces' cut bonds. The insulator was melted and quenched between the faces by the learned potential PET-MAD, with every mass set to 25 u, under restraints that keep the channel whole, its back bonds free of anions, the anions apart and the film unpolarised. Then r²SCAN relaxed it for up to about eight steps at one k-point, with the channel's inner planes held, and lined up the two sides by the potentials at their atoms. The insulator's edges are medians over 6 cells of the glass alone, which PET-MAD quenched and r²SCAN relaxed. They are from PBE0 with 1/ε∞ of exact exchange, in one snapshot of PET-MAD's zero-point and 300 K vibrations. The channel's edges are HSE06's at r²SCAN's lattice, with the valence edge raised as spin–orbit coupling raises r²SCAN's. The code is our DFT code, but for the channel's lattice and spin–orbit shift and the glass's ε∞, which are VASP's.", "check_against_measurements": {"summary": "This method failed its check, against internal photoemission from one group on 12 channels and photoemission from seven groups on silicon. Between channels, a change in the insulator's conduction edge over the channel's valence edge was 0.68 eV off (root mean square), where 0.5 was allowed and predicting no change gives 0.70. A change of insulator was 0.69 eV off for electrons, against 0.64, and 0.87 for holes, against 0.92. Without silica, both were about twice as far off as predicting no change. Against internal photoemission, the conduction edges of insulators other than silica lay 0.5 eV too low on silicon, on average, and 0.5 eV too high on germanium. Barriers for holes were 0.7 eV too high on average, and Al₂O₃'s and HfO₂'s on silicon 0.9 to 2.3 eV too high. Nine of the alloy channels weren't compared, SiGe among them. The channel's gap, which the barrier for electrons subtracts, is unchecked, as are the density, the permittivity and the bonds.", "properties": {}}, "caveats": ["The potential feels no long-range field, and it sets where the ions near the interface end up, and so the interface's dipole. Melting eight pairs again in r²SCAN moved their mean barriers by up to 0.7 eV, and the standard errors leave that out.", "A stack has a gap if r²SCAN gives it over 0.3 eV at its one k-point. The others are averaged in, and the mean is unsound if they are the majority.", "By our own rule, a cell is partly crystallised if its cations' strongest Bragg peak is over half a perfect crystal's. Glassy ones have 0.15 to 0.4 of it, and some lie between.", "The hybrid's gaps of these glasses can miss those of real films by about 2 eV either way. Silica's is 9.9 eV against a measured 8.9 (Afanas'ev and Stesmans, 2000)."], "why_null": "On silicon, melts by this potential put the conduction edges of Al₂O₃, AlN and ZrO₂ 0.9 to 1.7 eV below those from internal photoemission, so such melts' barriers are left null where the cations are mostly Al or mostly Zr.", "against_photoemission": "This very pair wasn't compared. In the check's Al₂O₃ on Si, the insulator's conduction edge over the channel's valence edge is 1.37 eV below the median of 4 series of measurements (whose values span 0.6 eV), and the barrier for holes is 1.87 eV above the median of 6 series of measurements (whose values span 1.0 eV). This design may miss by another amount.", "this_stack": {"electron_barrier_ev": null, "hole_barrier_ev": null, "r2scan_gap_at_one_k_point_ev": 1.287}, "mean_of_all_stacks": {"electron_barrier_ev": null, "hole_barrier_ev": null, "percent_with_a_gap": 90.0}, "partly_crystallised": false, "strongest_bragg_peak_of_the_cations": 0.165, "mean_atom_of_the_channel_faces": {"bonds_to_insulator_anions": 2.0, "bonds_to_insulator_cations": 0.062, "bonds_along_the_face": 0.0, "share_with_under_four_bonds": 0.0}, "largest_force_left_ev_angstrom": 0.056, "quench_ps": 14.4, "structure_from_learned_potential": {"lattice_angstrom": [[10.88, 0.0, 0.0], [0.0, 10.88, 0.0], [0.0, 0.0, 31.229]], "sites_fractional": [["Si", 0.0099, 0.0094, 0.4368], ["Si", 0.2376, 0.2103, 0.4325], ["Si", 0.0351, 0.5089, 0.4392], ["Si", 0.2285, 0.7294, 0.4336], ["Si", 0.5179, 0.0096, 0.4264], ["Si", 0.7153, 0.2179, 0.4432], ["Si", 0.5219, 0.5202, 0.4411], ["Si", 0.7331, 0.7199, 0.4286], ["Si", 0.1309, 0.3661, 0.3936], ["Si", 0.3787, 0.1212, 0.3863], ["Si", 0.1162, 0.869, 0.3921], ["Si", 0.3783, 0.621, 0.3945], ["Si", 0.6212, 0.3693, 0.3974], ["Si", 0.8692, 0.127, 0.3965], ["Si", 0.6298, 0.8668, 0.3873], ["Si", 0.8809, 0.605, 0.3929], ["Si", 0.9961, 0.2493, 0.3503], ["Si", 0.2451, 0.9939, 0.3479], ["Si", 0.9937, 0.7429, 0.3488], ["Si", 0.2518, 0.4966, 0.3498], ["Si", 0.5012, 0.2551, 0.348], ["Si", 0.7546, 0.0011, 0.3485], ["Si", 0.495, 0.7467, 0.3477], ["Si", 0.7473, 0.4896, 0.35], ["Si", 0.125, 0.125, 0.3048], ["Si", 0.375, 0.375, 0.3048], ["Si", 0.125, 0.625, 0.3048], ["Si", 0.375, 0.875, 0.3048], ["Si", 0.625, 0.125, 0.3048], ["Si", 0.875, 0.375, 0.3048], ["Si", 0.625, 0.625, 0.3048], ["Si", 0.875, 0.875, 0.3048], ["Si", 0.0, 0.0, 0.2613], ["Si", 0.25, 0.25, 0.2613], ["Si", 0.0, 0.5, 0.2613], ["Si", 0.25, 0.75, 0.2613], ["Si", 0.5, 0.0, 0.2613], ["Si", 0.75, 0.25, 0.2613], ["Si", 0.5, 0.5, 0.2613], ["Si", 0.75, 0.75, 0.2613], ["Si", 0.125, 0.375, 0.2177], ["Si", 0.375, 0.125, 0.2177], ["Si", 0.125, 0.875, 0.2177], ["Si", 0.375, 0.625, 0.2177], ["Si", 0.625, 0.375, 0.2177], ["Si", 0.875, 0.125, 0.2177], ["Si", 0.625, 0.875, 0.2177], ["Si", 0.875, 0.625, 0.2177], ["Si", 0.0, 0.25, 0.1742], ["Si", 0.25, 0.0, 0.1742], ["Si", 0.0, 0.75, 0.1742], ["Si", 0.25, 0.5, 0.1742], ["Si", 0.5, 0.25, 0.1742], ["Si", 0.75, 0.0, 0.1742], ["Si", 0.5, 0.75, 0.1742], ["Si", 0.75, 0.5, 0.1742], ["Si", 0.125, 0.125, 0.1306], ["Si", 0.375, 0.375, 0.1306], ["Si", 0.125, 0.625, 0.1306], ["Si", 0.375, 0.875, 0.1306], ["Si", 0.625, 0.125, 0.1306], ["Si", 0.875, 0.375, 0.1306], ["Si", 0.625, 0.625, 0.1306], ["Si", 0.875, 0.875, 0.1306], ["Si", 0.9973, 0.0047, 0.0849], ["Si", 0.2552, 0.2434, 0.0876], ["Si", 0.004, 0.4984, 0.0865], ["Si", 0.2505, 0.7518, 0.0846], ["Si", 0.499, 0.9992, 0.0853], ["Si", 0.7537, 0.2489, 0.0861], ["Si", 0.4972, 0.5066, 0.0885], ["Si", 0.7501, 0.7525, 0.0871], ["Si", 0.1402, 0.3762, 0.0454], ["Si", 0.371, 0.1169, 0.04], ["Si", 0.1256, 0.8806, 0.0412], ["Si", 0.3848, 0.6331, 0.0409], ["Si", 0.6255, 0.3811, 0.0482], ["Si", 0.8782, 0.1358, 0.0373], ["Si", 0.6302, 0.8811, 0.0417], ["Si", 0.8776, 0.6262, 0.0448], ["Si", 0.0342, 0.2488, 0.9982], ["Si", 0.2186, 0.0206, 0.9911], ["Si", 0.9776, 0.7724, 0.0018], ["Si", 0.293, 0.4722, 0.0022], ["Si", 0.4933, 0.265, 0.0064], ["Si", 0.7718, 0.9832, 0.9953], ["Si", 0.5318, 0.7398, 0.9961], ["Si", 0.7274, 0.5248, 0.0048], ["O", 0.1548, 0.1477, 0.7252], ["O", 0.8906, 0.673, 0.6689], ["O", 0.1292, 0.6252, 0.4483], ["O", 0.6767, 0.7164, 0.656], ["Al", 0.1219, 0.6413, 0.8522], ["B", 0.2065, 0.4689, 0.7784], ["O", 0.509, 0.8461, 0.7915], ["O", 0.1755, 0.9713, 0.5303], ["O", 0.311, 0.7493, 0.7327], ["O", 0.837, 0.8249, 0.7969], ["O", 0.6209, 0.4516, 0.9101], ["O", 0.4953, 0.3832, 0.7513], ["Al", 0.6479, 0.1489, 0.9259], ["O", 0.1231, 0.1349, 0.9827], ["O", 0.5673, 0.2186, 0.8768], ["O", 0.0258, 0.1953, 0.5135], ["O", 0.1592, 0.3577, 0.5641], ["O", 0.7343, 0.4557, 0.7366], ["B", 0.9901, 0.63, 0.6913], ["O", 0.4173, 0.9333, 0.4549], ["O", 0.3816, 0.3984, 0.8817], ["Al", 0.2503, 0.489, 0.9039], ["O", 0.2204, 0.1484, 0.5656], ["O", 0.1831, 0.722, 0.8069], ["Al", 0.1997, 0.8414, 0.7687], ["O", 0.12, 0.492, 0.8128], ["Al", 0.1873, 0.8045, 0.5349], ["O", 0.6292, 0.6255, 0.448], ["O", 0.2423, 0.96, 0.9446], ["O", 0.4931, 0.6797, 0.8613], ["Al", 0.6022, 0.7395, 0.8235], ["Al", 0.247, 0.6208, 0.7027], ["O", 0.0257, 0.7614, 0.5305], ["O", 0.9644, 0.2734, 0.8726], ["Al", 0.95, 0.8996, 0.7659], ["O", 0.2825, 0.6256, 0.8746], ["B", 0.9481, 0.296, 0.6756], ["B", 0.5435, 0.974, 0.7011], ["O", 0.1753, 0.5475, 0.7452], ["O", 0.9566, 0.5744, 0.7323], ["O", 0.639, 0.4325, 0.8231], ["O", 0.5423, 0.6283, 0.5638], ["B", 0.3271, 0.9308, 0.6306], ["O", 0.8928, 0.8179, 0.9009], ["Al", 0.8996, 0.0954, 0.6152], ["O", 0.9039, 0.4003, 0.8019], ["B", 0.4104, 0.3852, 0.7846], ["Al", 0.4486, 0.9917, 0.7841], ["O", 0.282, 0.7125, 0.5634], ["O", 0.3655, 0.5263, 0.6889], ["O", 0.3298, 0.2515, 0.7169], ["Al", 0.5162, 0.8672, 0.9005], ["Al", 0.88, 0.8299, 0.5102], ["O", 0.8184, 0.9387, 0.5457], ["Al", 0.5469, 0.3793, 0.868], ["O", 0.079, 0.9501, 0.7973], ["O", 0.5025, 0.8012, 0.9503], ["O", 0.2739, 0.7919, 0.4813], ["O", 0.1719, 0.336, 0.7652], ["O", 0.2481, 0.5207, 0.9567], ["B", 0.3909, 0.8574, 0.488], ["Al", 0.8853, 0.4319, 0.7453], ["O", 0.8324, 0.4739, 0.889], ["O", 0.8355, 0.6829, 0.5442], ["O", 0.7607, 0.2627, 0.4897], ["Al", 0.471, 0.751, 0.7453], ["Al", 0.4234, 0.3821, 0.6961], ["O", 0.0238, 0.7271, 0.9544], ["B", 0.7789, 0.6537, 0.6506], ["B", 0.3236, 0.3296, 0.8495], ["O", 0.2781, 0.232, 0.4817], ["O", 0.5952, 0.0066, 0.6644], ["O", 0.8124, 0.965, 0.6212], ["Al", 0.4332, 0.7567, 0.5696], ["B", 0.9616, 0.6721, 0.5555], ["O", 0.7878, 0.4707, 0.9604], ["O", 0.4649, 0.0717, 0.8302], ["O", 0.3572, 0.8364, 0.8778], ["O", 0.6129, 0.1064, 0.4497], ["O", 0.9446, 0.1877, 0.6559], ["Al", 0.9267, 0.0741, 0.5342], ["O", 0.137, 0.0935, 0.4477], ["B", 0.2239, 0.2692, 0.5836], ["B", 0.5114, 0.1069, 0.8671], ["O", 0.9056, 0.0274, 0.7388], ["O", 0.1638, 0.0379, 0.8593], ["B", 0.8539, 0.7171, 0.8164], ["Al", 0.7892, 0.9336, 0.8912], ["O", 0.561, 0.6386, 0.7726], ["Al", 0.7943, 0.4838, 0.8338], ["Al", 0.212, 0.9153, 0.8921], ["Al", 0.5934, 0.8526, 0.6437], ["O", 0.1048, 0.641, 0.676], ["O", 0.4889, 0.3366, 0.6486], ["O", 0.2955, 0.2845, 0.619], ["O", 0.326, 0.9913, 0.6682], ["Al", 0.6135, 0.4873, 0.7679], ["O", 0.0535, 0.7895, 0.7441], ["O", 0.6537, 0.8506, 0.5885], ["O", 0.2286, 0.9444, 0.603], ["O", 0.8258, 0.1692, 0.568], ["O", 0.4907, 0.0529, 0.732], ["O", 0.8758, 0.8773, 0.9898], ["O", 0.2059, 0.3075, 0.853], ["Al", 0.0635, 0.6411, 0.7724], ["O", 0.2966, 0.9779, 0.7634], ["O", 0.8601, 0.0671, 0.8688], ["O", 0.4742, 0.4775, 0.4872], ["O", 0.0084, 0.4474, 0.4847], ["O", 0.908, 0.3901, 0.5626], ["O", 0.0875, 0.5082, 0.8919], ["O", 0.9476, 0.2933, 0.7218], ["O", 0.4557, 0.8459, 0.5229], ["O", 0.4275, 0.8496, 0.6194], ["Al", 0.705, 0.6012, 0.5685], ["Al", 0.0004, 0.1478, 0.7467], ["O", 0.5328, 0.8454, 0.7049], ["Al", 0.0594, 0.323, 0.8247], ["O", 0.9551, 0.9743, 0.4852], ["O", 0.7857, 0.2296, 0.9123], ["O", 0.6777, 0.446, 0.5468], ["Al", 0.0355, 0.3542, 0.5292], ["O", 0.3933, 0.3655, 0.9884], ["O", 0.7505, 0.6473, 0.8272], ["O", 0.049, 0.1621, 0.8039], ["B", 0.3753, 0.7091, 0.8697], ["B", 0.0021, 0.7798, 0.9153], ["B", 0.4142, 0.3324, 0.6139], ["O", 0.5236, 0.0331, 0.903], ["O", 0.0133, 0.5999, 0.5837], ["O", 0.4101, 0.2988, 0.8168], ["O", 0.9635, 0.6552, 0.8217], ["O", 0.7318, 0.0052, 0.9429], ["O", 0.5767, 0.2043, 0.9699], ["O", 0.1043, 0.786, 0.8877], ["B", 0.2153, 0.2549, 0.736], ["B", 0.1629, 0.0247, 0.5762], ["O", 0.3337, 0.4804, 0.7891], ["O", 0.4444, 0.3689, 0.5735], ["O", 0.8039, 0.7924, 0.465], ["Al", 0.5137, 0.4732, 0.5414], ["Al", 0.9293, 0.4835, 0.609], ["B", 0.7579, 0.9179, 0.586], ["Al", 0.319, 0.0726, 0.7147], ["B", 0.7381, 0.4634, 0.9206], ["Al", 0.1787, 0.129, 0.5086], ["O", 0.9531, 0.4078, 0.6571], ["O", 0.0053, 0.3346, 0.9578], ["O", 0.6547, 0.8567, 0.8681], ["O", 0.6312, 0.6291, 0.9875], ["Al", 0.9732, 0.4023, 0.9101], ["O", 0.0281, 0.0423, 0.5821], ["B", 0.0987, 0.0513, 0.8228], ["Al", 0.775, 0.3125, 0.5434], ["B", 0.87, 0.185, 0.8842], ["O", 0.7815, 0.5618, 0.6171]]}, "structure_after_r2scan": {"lattice_angstrom": [[10.88, 0.0, 0.0], [0.0, 10.88, 0.0], [0.0, 0.0, 31.229]], "sites_fractional": [["Si", 0.0119, 0.0154, 0.4362], ["Si", 0.2401, 0.2166, 0.4321], ["Si", 0.0367, 0.5151, 0.4391], ["Si", 0.229, 0.7337, 0.4329], ["Si", 0.52, 0.0153, 0.4266], ["Si", 0.7181, 0.2211, 0.4423], ["Si", 0.5233, 0.5259, 0.4408], ["Si", 0.7333, 0.7242, 0.4293], ["Si", 0.1316, 0.3709, 0.3939], ["Si", 0.3802, 0.1248, 0.3862], ["Si", 0.1163, 0.8724, 0.392], ["Si", 0.3798, 0.6255, 0.3946], ["Si", 0.6224, 0.3733, 0.3978], ["Si", 0.8704, 0.1299, 0.3959], ["Si", 0.6299, 0.8699, 0.3881], ["Si", 0.8812, 0.6095, 0.3938], ["Si", 0.9984, 0.2516, 0.35], ["Si", 0.2467, 0.9962, 0.3478], ["Si", 0.9947, 0.7443, 0.3487], ["Si", 0.2536, 0.4993, 0.3496], ["Si", 0.5036, 0.2575, 0.3478], ["Si", 0.7547, 0.002, 0.3483], ["Si", 0.4973, 0.7495, 0.3475], ["Si", 0.7492, 0.4923, 0.3501], ["Si", 0.125, 0.125, 0.3048], ["Si", 0.375, 0.375, 0.3048], ["Si", 0.125, 0.625, 0.3048], ["Si", 0.375, 0.875, 0.3048], ["Si", 0.625, 0.125, 0.3048], ["Si", 0.875, 0.375, 0.3048], ["Si", 0.625, 0.625, 0.3048], ["Si", 0.875, 0.875, 0.3048], ["Si", 0.0, 0.0, 0.2613], ["Si", 0.25, 0.25, 0.2613], ["Si", 0.0, 0.5, 0.2613], ["Si", 0.25, 0.75, 0.2613], ["Si", 0.5, 0.0, 0.2613], ["Si", 0.75, 0.25, 0.2613], ["Si", 0.5, 0.5, 0.2613], ["Si", 0.75, 0.75, 0.2613], ["Si", 0.125, 0.375, 0.2177], ["Si", 0.375, 0.125, 0.2177], ["Si", 0.125, 0.875, 0.2177], ["Si", 0.375, 0.625, 0.2177], ["Si", 0.625, 0.375, 0.2177], ["Si", 0.875, 0.125, 0.2177], ["Si", 0.625, 0.875, 0.2177], ["Si", 0.875, 0.625, 0.2177], ["Si", 0.0, 0.25, 0.1742], ["Si", 0.25, 0.0, 0.1742], ["Si", 0.0, 0.75, 0.1742], ["Si", 0.25, 0.5, 0.1742], ["Si", 0.5, 0.25, 0.1742], ["Si", 0.75, 0.0, 0.1742], ["Si", 0.5, 0.75, 0.1742], ["Si", 0.75, 0.5, 0.1742], ["Si", 0.125, 0.125, 0.1306], ["Si", 0.375, 0.375, 0.1306], ["Si", 0.125, 0.625, 0.1306], ["Si", 0.375, 0.875, 0.1306], ["Si", 0.625, 0.125, 0.1306], ["Si", 0.875, 0.375, 0.1306], ["Si", 0.625, 0.625, 0.1306], ["Si", 0.875, 0.875, 0.1306], ["Si", 0.9952, 0.0051, 0.0853], ["Si", 0.2529, 0.2444, 0.0879], ["Si", 0.0035, 0.4983, 0.0872], ["Si", 0.2498, 0.7509, 0.0848], ["Si", 0.4966, 0.0001, 0.086], ["Si", 0.7516, 0.2502, 0.0868], ["Si", 0.4949, 0.5077, 0.0881], ["Si", 0.7488, 0.7528, 0.0876], ["Si", 0.135, 0.3748, 0.0456], ["Si", 0.366, 0.115, 0.0409], ["Si", 0.1226, 0.8788, 0.0421], ["Si", 0.3761, 0.6284, 0.0393], ["Si", 0.623, 0.3803, 0.0485], ["Si", 0.872, 0.1344, 0.0381], ["Si", 0.6242, 0.8787, 0.0427], ["Si", 0.8755, 0.6243, 0.0456], ["Si", 0.0271, 0.2457, 0.0001], ["Si", 0.2126, 0.0196, 0.993], ["Si", 0.9726, 0.7723, 0.0036], ["Si", 0.2843, 0.4649, 0.0003], ["Si", 0.4882, 0.2632, 0.0086], ["Si", 0.7657, 0.9801, 0.9974], ["Si", 0.5261, 0.7366, 0.9981], ["Si", 0.7246, 0.5253, 0.0061], ["O", 0.1448, 0.1475, 0.726], ["O", 0.8752, 0.6742, 0.6722], ["O", 0.1303, 0.6315, 0.4498], ["O", 0.6656, 0.7202, 0.6552], ["Al", 0.1062, 0.6439, 0.8543], ["B", 0.1942, 0.4694, 0.7783], ["O", 0.4951, 0.8455, 0.7932], ["O", 0.1779, 0.977, 0.5301], ["O", 0.2986, 0.7515, 0.7337], ["O", 0.827, 0.8302, 0.8001], ["O", 0.6074, 0.4534, 0.9151], ["O", 0.4801, 0.3791, 0.7524], ["Al", 0.6383, 0.1444, 0.9284], ["O", 0.1176, 0.1337, 0.984], ["O", 0.5572, 0.2186, 0.8782], ["O", 0.0286, 0.2036, 0.5139], ["O", 0.1607, 0.3643, 0.565], ["O", 0.7214, 0.4581, 0.7414], ["B", 0.9766, 0.6307, 0.6931], ["O", 0.4192, 0.9448, 0.4569], ["O", 0.379, 0.3954, 0.8786], ["Al", 0.227, 0.4716, 0.9001], ["O", 0.2231, 0.1544, 0.5651], ["O", 0.1691, 0.7245, 0.8089], ["Al", 0.1879, 0.8429, 0.7702], ["O", 0.106, 0.4904, 0.8125], ["Al", 0.1866, 0.8096, 0.5332], ["O", 0.6302, 0.6306, 0.4501], ["O", 0.2351, 0.9597, 0.9459], ["O", 0.4763, 0.6713, 0.8611], ["Al", 0.5855, 0.7379, 0.8252], ["Al", 0.2353, 0.623, 0.7032], ["O", 0.024, 0.7692, 0.5314], ["O", 0.9503, 0.2737, 0.8755], ["Al", 0.9384, 0.905, 0.7685], ["O", 0.2651, 0.6188, 0.8758], ["B", 0.9419, 0.3009, 0.6761], ["B", 0.5349, 0.9738, 0.7028], ["O", 0.1661, 0.5547, 0.7469], ["O", 0.9456, 0.5742, 0.7342], ["O", 0.6234, 0.4333, 0.8254], ["O", 0.5403, 0.6327, 0.5637], ["B", 0.3244, 0.934, 0.6308], ["O", 0.8779, 0.8126, 0.903], ["Al", 0.9039, 0.1045, 0.6143], ["O", 0.8905, 0.3998, 0.8039], ["B", 0.3904, 0.3776, 0.7844], ["Al", 0.4381, 0.9925, 0.7855], ["O", 0.2774, 0.7178, 0.5634], ["O", 0.3521, 0.5252, 0.6902], ["O", 0.3196, 0.2499, 0.7146], ["Al", 0.5013, 0.8665, 0.9031], ["Al", 0.8793, 0.8393, 0.5102], ["O", 0.8199, 0.9482, 0.5463], ["Al", 0.5414, 0.3806, 0.8721], ["O", 0.0693, 0.9565, 0.799], ["O", 0.4932, 0.7983, 0.9524], ["O", 0.2754, 0.7981, 0.4807], ["O", 0.1629, 0.3401, 0.7621], ["O", 0.2337, 0.4973, 0.9536], ["B", 0.3914, 0.8651, 0.4884], ["Al", 0.8728, 0.433, 0.7472], ["O", 0.8141, 0.4728, 0.8888], ["O", 0.8334, 0.6919, 0.5452], ["O", 0.7664, 0.2641, 0.4892], ["Al", 0.4586, 0.7518, 0.7463], ["Al", 0.4138, 0.3822, 0.6962], ["O", 0.016, 0.7268, 0.9557], ["B", 0.7684, 0.6573, 0.6504], ["B", 0.3115, 0.3282, 0.8491], ["O", 0.28, 0.2383, 0.4816], ["O", 0.5902, 0.0082, 0.6669], ["O", 0.8133, 0.977, 0.6218], ["Al", 0.429, 0.7588, 0.5692], ["B", 0.9591, 0.6811, 0.5565], ["O", 0.7864, 0.4753, 0.9604], ["O", 0.4566, 0.0692, 0.8321], ["O", 0.3438, 0.8301, 0.8801], ["O", 0.6152, 0.1107, 0.4507], ["O", 0.9485, 0.1922, 0.6568], ["Al", 0.9266, 0.0838, 0.5331], ["O", 0.1384, 0.0997, 0.4479], ["B", 0.2259, 0.2743, 0.5833], ["B", 0.5022, 0.1065, 0.8688], ["O", 0.895, 0.0351, 0.7427], ["O", 0.1559, 0.0409, 0.8611], ["B", 0.8405, 0.7195, 0.8179], ["Al", 0.7759, 0.9294, 0.8931], ["O", 0.5451, 0.6376, 0.7736], ["Al", 0.7797, 0.4861, 0.8339], ["Al", 0.201, 0.9147, 0.8939], ["Al", 0.5887, 0.8592, 0.6429], ["O", 0.091, 0.6427, 0.6777], ["O", 0.4882, 0.3415, 0.65], ["O", 0.2975, 0.2883, 0.619], ["O", 0.3218, 0.9889, 0.6695], ["Al", 0.5948, 0.4858, 0.7702], ["O", 0.0402, 0.7935, 0.7465], ["O", 0.6541, 0.8636, 0.5892], ["O", 0.2279, 0.9521, 0.6033], ["O", 0.8287, 0.1792, 0.5681], ["O", 0.4808, 0.0532, 0.7337], ["O", 0.8725, 0.878, 0.991], ["O", 0.1918, 0.3255, 0.8603], ["Al", 0.0514, 0.6434, 0.774], ["O", 0.286, 0.9787, 0.7646], ["O", 0.8481, 0.0649, 0.8715], ["O", 0.4727, 0.4831, 0.487], ["O", 0.0099, 0.4559, 0.4854], ["O", 0.9096, 0.3988, 0.5623], ["O", 0.0623, 0.5102, 0.8918], ["O", 0.9367, 0.2974, 0.7225], ["O", 0.4536, 0.8514, 0.5239], ["O", 0.4248, 0.8533, 0.6194], ["Al", 0.703, 0.607, 0.567], ["Al", 0.9923, 0.154, 0.7484], ["O", 0.5239, 0.8462, 0.7069], ["Al", 0.0411, 0.3307, 0.8291], ["O", 0.9562, 0.982, 0.4852], ["O", 0.7732, 0.2281, 0.9146], ["O", 0.6786, 0.4519, 0.5457], ["Al", 0.0386, 0.3625, 0.5291], ["O", 0.3901, 0.3622, 0.9891], ["O", 0.7359, 0.6495, 0.8277], ["O", 0.0449, 0.1706, 0.8062], ["B", 0.3598, 0.7014, 0.8709], ["B", 0.9891, 0.7785, 0.917], ["B", 0.4161, 0.3372, 0.6143], ["O", 0.5131, 0.0327, 0.905], ["O", 0.0086, 0.6104, 0.5858], ["O", 0.3743, 0.2837, 0.8132], ["O", 0.9489, 0.6549, 0.8228], ["O", 0.7222, 0.001, 0.945], ["O", 0.5705, 0.2004, 0.9724], ["O", 0.09, 0.7888, 0.8887], ["B", 0.206, 0.2563, 0.7343], ["B", 0.164, 0.0309, 0.5752], ["O", 0.3219, 0.4784, 0.7906], ["O", 0.4479, 0.3751, 0.5746], ["O", 0.8018, 0.7986, 0.4661], ["Al", 0.5138, 0.4772, 0.5405], ["Al", 0.9247, 0.4905, 0.609], ["B", 0.759, 0.9294, 0.5866], ["Al", 0.3103, 0.0719, 0.7155], ["B", 0.7262, 0.4671, 0.9222], ["Al", 0.1803, 0.135, 0.5076], ["O", 0.9419, 0.4128, 0.6574], ["O", 0.9934, 0.33, 0.9596], ["O", 0.6388, 0.8528, 0.8703], ["O", 0.6293, 0.6298, 0.9886], ["Al", 0.9523, 0.4047, 0.914], ["O", 0.03, 0.0497, 0.5814], ["B", 0.091, 0.0569, 0.8247], ["Al", 0.7783, 0.3199, 0.5417], ["B", 0.8572, 0.1836, 0.8865], ["O", 0.7755, 0.5674, 0.6168]]}, "definitions": "The barrier for holes is the channel's valence edge less the insulator's, and that for electrons is the insulator's conduction edge less the channel's. By our own rule, the glass's valence edge passes over one filled level for every 20 anions, which in oxides usually puts it 0.2 to 0.7 eV under the highest, and with nitrogen can put it further. Its conduction edge passes over up to as many empty levels that are spread over fewer than ten atoms.", "run_times": ["r²SCAN and HSE06 on the channel's crystal in our DFT code (8 atoms): 26 s on 16 vCPUs (Intel Xeon).", "melt, quench and vibrations of the glass with PET-MAD, 6 runs (125 atoms): 1,230 to 2,895 s each on 4 vCPUs (AMD EPYC, Intel Xeon).", "r²SCAN relaxation of the glass in our DFT code, 6 runs (125 atoms): 151 to 278 s each on 16 vCPUs (AMD EPYC).", "levels of the glass in our DFT code, once with HSE06 and twice with dielectric-dependent PBE0, 6 runs (125 atoms): 172 to 465 s each on 16 vCPUs (AMD EPYC, Intel Xeon).", "melt and quench of the insulator on the channel with PET-MAD, 10 runs (244 atoms): 619 to 1,450 s each on 16 vCPUs (AMD EPYC, Intel Xeon).", "r²SCAN relaxation of the stack in our DFT code, 10 runs (244 atoms): 80 to 220 s each on 16 vCPUs (AMD EPYC, Intel Xeon)."]}